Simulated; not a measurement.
{"formula": "NaCu2SnF8", "space_group": "Cmmm", "property": "electric field gradients and quadrupole couplings", "method": {"name": "r²SCAN+U (U = 3 eV on Cu)", "program": "dft", "known_error": "In our tests on 74 crystals, none a known magnet or with a U, 83 quadrupole couplings lay typically 10% from the measured ones, but small ones can be far off, and in four salts with nearly degenerate d orbitals Fe's Mössbauer splittings were mostly 1.6 to 3 times too large."}, "notes": ["The gradients are for atoms at rest. Vzz is the tensor's principal value of largest size. A coupling is the size of eQVzz/h, for the isotope's tabulated quadrupole moment Q (Stone, IAEA, INDC(NDS)-0833, 2021). A site's number counts its element's sites in the structure's order.", "Spin–orbit coupling is left out, which can move the gradients at and beside Sn. In our tests it moved some heavy elements' by next to nothing, and Bi's in Bi₂Se₃ by over half.", "The gradients are those of the magnetic state, whose order, uneven filling of the orbitals or slight distortion can give a site a gradient or an asymmetry that the structure's symmetry forbids. Where it makes a site's atoms differ, the largest is given. An NQR line leaves out the hyperfine field of that order, which would split it.", "The remaining notes are on the crystal's structure and ground state.", "r²SCAN+U can choose the wrong magnetic order, or give one to a crystal that really has none."], "caution": "Some of these results are doubtful; see the notes after them.", "structure": {"cell": {"a": 6.753, "b": 7.211, "c": 6.533}, "sites": [["Na", "2a", 0, 0, 0], ["Cu", "4l", 0, 0.5, 0.2365], ["Sn", "2d", 0, 0, 0.5], ["F", "4g", 0.3162, 0, 0], ["F", "4h", 0.3015, 0, 0.5], ["F", "8n", 0, 0.1883, 0.284]], "relaxed_in": "r²SCAN+U (U = 3 eV on Cu)", "starting_structure": "a calculated one from the Alexandria database"}, "values": {"sites": {"Na": {"Vzz_1e21_V_per_m2": -1.83, "asymmetry": 0.32, "isotope": "23Na", "quadrupole_coupling_size_MHz": 4.61, "highest_NQR_line_MHz": 2.34}, "Cu": {"Vzz_1e21_V_per_m2": -11.8, "asymmetry": 0.32, "Vzz_axis": "along b", "isotope": "63Cu", "quadrupole_coupling_size_MHz": 62.9, "highest_NQR_line_MHz": 32.0}, "Sn": {"Vzz_1e21_V_per_m2": 9.45, "asymmetry": 0.22}, "F1": {"Vzz_1e21_V_per_m2": 9.06, "asymmetry": 0.56}, "F2": {"Vzz_1e21_V_per_m2": 9.57, "asymmetry": 0.98}, "F3": {"Vzz_1e21_V_per_m2": 12.5, "asymmetry": 0.18}}}, "ground_state": {"method": "r²SCAN+U", "program": "dft", "energy_above_hull_meV_per_atom": 86, "magnetic_order": "ferromagnetic", "kind_of_order_is_decided_in_this_method": false}, "notes_on_the_results": {"notes": ["By Löwdin's projections, Cu's d orbitals hold 9.55 electrons, and dxy + dx²−y² − (dxz + dyz)/2 − dz² is −0.41, with z along the axis of Vzz. These counts move charge from anions to cations, so they compare only between sites with like neighbours, and to about 0.03 electron. A positive imbalance makes Vzz more positive, but uneven p orbitals, which aren't counted, often outweigh it.", "At Na, Sn, F1, F2 and F3, a coarser mesh of k-points may change the gradient by up to a quarter, or by 0.04 × 10²¹ V/m² where it is small.", "Where the asymmetry is near 1, Vzz's sign and axis say little.", "The remaining notes are on the crystal's structure and ground state.", "The lowest calculated mixture of competing phases rests on the fitted energy of Cu, with which that metal's compounds are usually off by 0.1 eV for each of its atoms, and seldom by over 0.3. Alloys and other metal-rich compounds of Cu are left out in r²SCAN+U, and one of them might lower the mixture.", "The magnetic order is undecided, since the lowest states are too close to rank with confidence.", "The electrons with a U may settle in several states, and this is the lowest that a search found in this cell.", "The ground state's Fermi level lies about 0.1 eV above a gap of about 1.5 eV, with 1 electron between them for every 12 atoms, and about 0.3 eV below a gap of about 0.6 eV, with 1 hole between them for every 12 atoms.", "The crystal comes out as a metal with its U, which suits insulators: a U favours moments, and an order of charges or orbitals that would open a gap can be missed."]}, "run_times": {"this_property": ["r²SCAN+U single point with electric field gradients, 2 runs (12 atoms, spin-polarised): 30 s (576 k-points) and 58 s (1,200 k-points) on 16 vCPUs (Intel Xeon).", "r²SCAN+U single point (12 atoms, 576 k-points, spin-polarised): 37 s on 16 vCPUs (Intel Xeon).", "Together these used 33 vCPU-minutes."]}}